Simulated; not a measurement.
{"formula": "MgHg2S3", "space_group": "Imm2", "property": "phonon spectrum", "method": {"name": "harmonic phonons by finite displacements in r²SCAN+rVV10", "program": "The DFT code for the forces and phonopy 4.13 for the interpolation, with our own scripts for the force constants and sums", "known_error": "In our tests of r²SCAN on insulators without moments, the highest optical frequency at Γ, without any longitudinal shift, was typically 1.3% from the measured one (91 crystals) and the entropy at 298 K 1.2% (62), with nine in ten within about 6 and 4%, but one soft polar mode was 30% too low."}, "notes": ["The force constants are from frozen waves at 12 distinct wavevectors, on a superlattice that is at least 11 Å across.", "The LO–TO splitting is from Born charges and ε∞ found by perturbation theory with r²SCAN.", "The optical frequencies at Γ are without the shift of the longitudinal modes.", "The sums over the modes are given whether or not the crystal survives to each temperature, and leave out anharmonicity and thermal expansion.", "An instability between the calculated wavevectors could be missed, as could a weak one to a uniform strain.", "The Debye temperature is that of a Debye spectrum with the same mean frequency, and can lie far from the usual one, which rests on the sound waves.", "Wavevectors q are in the reciprocal axes of the conventional cell. After ≡ comes the shortest equivalent one.", "The values leave out spin–orbit coupling.", "The remaining notes are on the crystal's structure and ground state.", "Without spin–orbit coupling, a narrow gap in r²SCAN+rVV10 of a compound of Sb, Te, Hg or Tl can be too wide as well as too narrow."], "caution": "Some of these results are doubtful; see the notes after them.", "structure": {"cell": {"a": 4.125, "b": 12.313, "c": 5.781}, "sites": [["Mg", "2a", 0, 0, 0], ["Hg", "4d", 0, 0.3348, 0.0057], ["S", "2b", 0, 0.5, 0.2739], ["S", "4d", 0, 0.161, 0.2455]], "relaxed_in": "r²SCAN+rVV10", "starting_structure": "a calculated one from the Alexandria database"}, "values": {"has_imaginary_modes": false, "highest_frequency_cm-1": 376, "optical_frequencies_at_gamma_cm-1": [24, 46, 55, 58, 135, 146, 203, 240, 242, 251, 270, 275, 340, 341, 356], "highest_longitudinal_frequency_at_gamma_cm-1": 376, "frequencies_at_zone_boundary_cm-1": {"q = (0, 0, 1) ≡ (0, 1, 0)": [20, 21, 26, 38, 49, 64, 72, 154, 178, 199, 233, 243, 256, 259, 282, 346, 356, 364], "q = (0, 1/2, 1/2)": [21, 23, 24, 32, 50, 78, 78, 164, 166, 219, 220, 222, 249, 265, 291, 348, 355, 356], "q = (1/2, 1/2, 0)": [22, 25, 25, 43, 57, 72, 149, 167, 210, 237, 250, 256, 275, 277, 286, 333, 345, 348], "q = (1/2, 0, 1/2)": [22, 24, 26, 46, 62, 63, 149, 158, 202, 233, 256, 256, 271, 279, 294, 332, 341, 346]}, "dispersion_cm-1": {"(ζ, 0, 0)": {"ζ = 0": [0, 0, 0, 24, 46, 55, 68, 135, 146, 240, 242, 250, 251, 270, 275, 340, 341, 376], "ζ = 1/4*": [18, 29, 31, 42, 52, 57, 129, 147, 171, 239, 251, 261, 267, 270, 273, 334, 342, 369], "ζ = 1/2": [21, 24, 27, 42, 52, 74, 149, 165, 210, 236, 252, 256, 276, 277, 285, 333, 346, 347], "ζ = 3/4*": [21, 22, 28, 44, 46, 69, 136, 161, 183, 232, 238, 255, 262, 269, 276, 337, 355, 359], "ζ = 1": [20, 21, 26, 38, 49, 64, 72, 154, 178, 199, 233, 243, 256, 259, 282, 346, 356, 364]}, "(0, ζ, 0)": {"ζ = 0": [0, 0, 0, 24, 46, 58, 59, 146, 151, 203, 242, 251, 266, 273, 275, 340, 356, 369], "ζ = 1/4*": [8, 14, 23, 25, 45, 58, 59, 148, 154, 202, 242, 249, 264, 270, 278, 341, 356, 368], "ζ = 1/2": [14, 23, 23, 40, 45, 61, 61, 151, 162, 201, 243, 244, 259, 266, 280, 343, 356, 367], "ζ = 3/4*": [18, 22, 26, 38, 49, 64, 68, 153, 173, 199, 237, 243, 256, 262, 281, 345, 356, 365], "ζ = 1": [20, 21, 26, 38, 49, 64, 72, 154, 178, 199, 233, 243, 256, 259, 282, 346, 356, 364]}, "(0, 0, ζ)": {"ζ = 0": [0, 0, 0, 24, 48, 55, 58, 135, 165, 203, 240, 242, 270, 275, 278, 341, 356, 369], "ζ = 1/4*": [19, 21, 23, 39, 48, 55, 70, 148, 164, 208, 230, 236, 258, 268, 290, 344, 355, 364], "ζ = 1/2": [21, 22, 23, 36, 44, 78, 80, 164, 165, 217, 220, 222, 250, 266, 290, 349, 355, 356], "ζ = 3/4*": [20, 20, 22, 29, 43, 70, 83, 159, 173, 205, 227, 237, 255, 263, 282, 351, 356, 357], "ζ = 1": [20, 21, 26, 38, 49, 64, 72, 154, 178, 199, 233, 243, 256, 259, 282, 346, 356, 364]}}, "density_of_states": {"bin_width_cm-1": 20, "percent_of_modes": [2, 17, 9, 6, 1, 1, 1, 6, 5, 2, 3, 7, 10, 10, 5, 0, 3, 11, 2]}, "mean_frequency_cm-1": 182, "mean_frequency_by_element_cm-1": {"Mg": 258, "Hg": 55, "S": 241}, "debye_temperature_of_the_mean_frequency_K": 349, "widest_gap_cm-1": 35, "branch_groups": [{"branches": 15, "range_cm-1": [0, 295], "kinetic_energy_percent": {"S": 51, "Hg": 40}}, {"branches": 3, "range_cm-1": [330, 376], "kinetic_energy_percent": {"Mg": 54, "S": 46}}], "zero_point_energy_meV_per_atom": 33.8, "vibrational_free_energy_meV_per_atom": {"50 K": 32, "100 K": 25, "200 K": 1, "298 K": -34, "600 K": -182, "1000 K": -438}, "vibrational_entropy_J_per_K_mol_atoms": {"50 K": 9.1, "100 K": 17.0, "200 K": 29.4, "298 K": 38.2, "600 K": 54.8, "1000 K": 67.4}, "isochoric_heat_capacity_J_per_K_mol_atoms": {"50 K": 8.8, "100 K": 14.6, "200 K": 20.8, "298 K": 22.9, "600 K": 24.4, "1000 K": 24.7}, "isochoric_specific_heat_at_298_K_J_per_g_K": 0.263, "mean_on_site_force_constant_N_per_m": {"Mg": 111, "Hg": 70, "S": 121}, "rms_displacement_along_one_axis_at_298_K_Å": null, "rms_displacement_along_one_axis_at_0_K_Å": null, "rms_displacement_by_axis_at_298_K_Å": null}, "ground_state": {"method": "r²SCAN+rVV10", "program": "dft", "energy_above_hull_meV_per_atom": 54, "magnetic_order": "none"}, "notes_on_the_results": {"notes": ["No mode is imaginary at the wavevectors that were calculated. Between them the interpolation dips to 3i cm⁻¹ in a few modes, which is probably its own error.", "The zone's boundary is listed only where a wave doubles the cell. The softest mode there has 91% of its kinetic energy on Hg, and moves the atoms mostly along a. Hg moves furthest.", "The displacements are unsettled and may be far off, and the sums at 50 to 200 K are less sure than the rest, since they rest on the longest waves, which the interpolation makes too soft.", "The dispersion's lines are in the reciprocal axes of the conventional cell, and run from Γ up to the wave that doubles the primitive cell. A point with * is interpolated, which is least sure for the lowest branches, and can make a real mode imaginary. At ζ = 0 the longitudinal modes have their shift for that direction. Here the interpolation may well make the lowest modes too soft."]}, "run_times": {"this_property": ["r²SCAN+rVV10 single point (6 atoms, 384 k-points): 21 s on 4 vCPUs (AMD EPYC).", "r²SCAN+rVV10 single point, 30 runs: from 9 s (6 atoms, 384 k-points) to 33 s (12 atoms, 192 k-points) on 16 vCPUs, summing to 8.3 min.", "r²SCAN+rVV10 single point, 79 runs: from 15 s (12 atoms, 192 k-points) to 44 s (24 atoms, 96 k-points) on 16 vCPUs (AMD EPYC), summing to 43 min.", "r²SCAN DFPT permittivity and Born charges with their ground state (6 atoms, 144 k-points, 972-point k-mesh for the density and further k-points of its own for the field's response): 2.5 min on 4 vCPUs (Intel Xeon 6975P-C).", "phonopy, phonon spectrum and thermal properties from given force constants (6 atoms): 2 s on 4 vCPUs (AMD EPYC).", "phonopy, phonon density of states from given force constants (6 atoms): 1 s on 4 vCPUs (AMD EPYC).", "phonopy, phonon dispersion from given force constants (6 atoms): 1 s on 4 vCPUs (AMD EPYC).", "Together these used 14 vCPU-hours."]}}